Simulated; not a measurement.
{"formula": "Pd3Pt2In", "space_group": "P2_1/m", "property": "Bader charges", "method": {"name": "r²SCAN, with Bader's analysis of the density", "program": "our DFT code", "known_error": "In our tests on over 100 crystals, our DFT code's and VASP's mean charges of an element differed by 0.01 e in the median, and by about 0.3 e at most, in perchlorates, where our DFT code's match a calculation with all the electrons."}, "notes": ["Sites are numbered by element in the order of the structure's list, and are given only where an element's atoms differ by 0.05 e or more.", "A Bader charge is not an oxidation state: in a salt it's usually smaller, and in an alloy it also counts how the atoms share the space.", "Our own script averages the atoms' charges, and gives any maximum of the density on a bond between two like atoms of a non-metal or metalloid to those atoms.", "Electrons between the atoms, as in an electride, count as an atom's unless the density has a maximum there.", "The values leave out spin–orbit coupling."], "values": {"mean_charges_e": {"Pd": -0.08, "Pt": -0.38, "In": 1.0}, "charges_of_unlike_sites_e": {"Pd1": -0.06, "Pd2": -0.06, "Pd3": -0.11}, "mean_basin_volumes_Å3": {"Pd": 15.2, "Pt": 17.6, "In": 13.6}}, "structure": {"cell": {"a": 5.59, "b": 4.003, "c": 8.425, "beta": 91.48}, "sites": [["Pd", "2e", 0.1229, 0.25, 0.0836], ["Pd", "2e", 0.1313, 0.25, 0.7506], ["Pd", "2e", 0.6251, 0.25, 0.4166], ["Pt", "2e", 0.1184, 0.25, 0.4181], ["Pt", "2e", 0.6272, 0.25, 0.0818], ["In", "2e", 0.6308, 0.25, 0.7484]], "relaxed_in": "r²SCAN", "starting_structure": "a calculated one from the Alexandria database"}, "ground_state": {"method": "r²SCAN", "program": "our DFT code", "energy_above_hull_meV_per_atom": 23, "magnetic_order": "none"}, "run_times": {"this_property": ["Our DFT code, r²SCAN single point with Bader charges (12 atoms, 500 k-points): 29 s on 16 vCPUs (AMD EPYC)."]}}